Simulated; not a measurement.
{"material": "amorphous SiO₂/largely crystalline HfO₂ with an oxide layer of 75% Ba and 25% La", "family": "dipole layers between amorphous silica and largely crystalline hafnia", "design": {"dopant": "Ba", "codopant": "La", "share": 25}, "added_cations_1e14_per_cm2": {"Ba": 5.44, "La": 1.81}, "method": "Learned potentials made this structure. NEP89 quenched the two films, and PET-MAD relaxed them, and then, with every mass set to 25 u, melted the middle of the stack at 5000 K, held it at 3200 K for 4.5 ps, cooled it to 1400 K in 9 ps and then to 100 K, and relaxed it. r²SCAN at 500 eV (PAW, Γ point, dipole correction) then relaxed it for up to 12 steps, towards 0.12 eV/Å. Atoms tagged 0 stayed where the potentials put them, and those tagged 2 moved as one body. The undoped stacks' and crystalline oxides' values were calculated beforehand in the DFT code, with the same PAW files. A threshold shift is the vacuum step of a blank, which is the same stack with a layer of HfO₂, less this stack's.", "check_against_measurements": "This method missed its check: for six elements, differences between mean shifts were 0.32 V off, where 0.25 was allowed and predicting no change gives 0.44. That supports a large change's direction, and not its size. The other quantities are unchecked. No measured shift was compared for Ba.", "limits": "There is no silicon channel, gate metal or fixed charge, and the layer was put at the interface by hand. The potentials have no explicit long-range electrostatics. PET-MAD's energies favour large dipoles more than r²SCAN's do, so it probably exaggerates differences between layers. The slab's free faces can set its gap. The melt's height is fixed by an assumed volume for each oxide, which the added thickness mostly repeats.", "note": "This is one small glass. Its step scatters from glass to glass by 0.6 to 1.2 V, depending on the layer, so only the mean of many is a prediction. A state's shares are as the DFT code divides it among the atoms, and another division would give other shares.", "zero_of_the_shifts": "The blank only adds HfO₂ to HfO₂, which should shift nothing, yet its vacuum step lies 0.26 ± 0.05 V from that of the stack with no layer, for an unknown cause. So the zero of these shifts is unsure by about that much, and those from the blank were mostly more negative than the measured ones.", "threshold_shift_of_all_cells_V": {"mean": -1.266, "standard_error": 0.076, "cells": 128, "mean_from_the_stack_with_no_layer": -1.001}, "r2SCAN": {"vacuum_step_hafnia_less_silica_eV": -0.911, "slab_gap_eV": 4.508, "highest_filled_state_shares": {"Si": 0.04, "O": 0.94, "Hf": 0.0, "Ba": 0.02, "La": 0.0}, "lowest_empty_state_shares": {"Si": 0.0, "O": 0.41, "Hf": 0.58, "Ba": 0.0, "La": 0.0}, "threshold_shift_V": -1.11, "largest_force_left_eV_per_angstrom": 0.109, "dopants": {"Ba": {"effective_coordination_number": 5.48, "oxygen_bond_angstrom": 2.695, "share_of_its_oxygens_on_Si": 0.64, "share_of_its_oxygens_on_Hf": 0.43}, "La": {"effective_coordination_number": 5.95, "oxygen_bond_angstrom": 2.446, "share_of_its_oxygens_on_Si": 0.82, "share_of_its_oxygens_on_Hf": 0.18}}, "Si_O_Si_bridges": 41, "oxygens_on_one_Si": 14, "O_O_bonds": 0}, "structure_from_the_learned_potentials": {"cell_angstrom": [10.5, 10.5, 30.0], "elements": "Si O Si O Si O Si Si O O O Si O Si O O O Si O O O O Si O Si O O O O Si O O O O O O Si Si Si Si Si O O O O O Si O O O O O O O O O Si O O O Si Si O O O Si O Si O O Si Si O O Hf Hf O O Hf O Hf O O O O Hf Hf O Hf O Hf O O Hf O O O O O Hf O Hf O O O O Hf O O O O Hf O O Hf O O Hf Hf O O Hf O Hf Hf O Hf O O O Hf O O O Hf O O O O O O Hf Hf O Ba O O La Ba O O O Ba La O Ba O Ba O Ba O", "tags": "01010000111111011111110110011001001011101000011110000010000101001101001012122112212112211222111221112121111122121111221112221212122122122212122211111111111111111", "positions_angstrom": [[3.743, 9.258, 7.443], [5.425, 3.112, 11.133], [0.996, 9.025, 6.601], [1.88, 10.02, 15.044], [5.669, 6.847, 7.609], [3.729, 0.395, 7.656], [1.188, 6.043, 6.282], [9.689, 3.949, 6.05], [7.971, 7.334, 11.223], [1.042, 9.225, 10.729], [7.937, 3.9, 14.525], [8.756, 1.3, 9.499], [1.985, 6.966, 10.229], [9.755, 3.729, 11.206], [6.398, 7.084, 9.034], [7.974, 8.998, 13.291], [5.813, 1.064, 17.496], [5.619, 4.682, 11.249], [0.091, 4.586, 10.121], [1.068, 1.226, 11.06], [4.334, 5.599, 10.904], [8.768, 4.608, 12.142], [3.985, 4.706, 6.403], [10.168, 7.409, 13.034], [5.891, 10.15, 16.639], [5.349, 4.508, 5.478], [6.988, 3.467, 7.311], [8.873, 2.624, 10.428], [4.474, 0.706, 10.668], [10.188, 5.199, 8.716], [9.614, 4.097, 7.678], [2.429, 2.264, 13.391], [8.946, 6.193, 9.001], [3.477, 3.138, 6.642], [2.396, 6.046, 12.754], [4.702, 2.614, 8.723], [2.876, 9.198, 16.062], [8.586, 7.62, 12.799], [4.323, 2.23, 10.307], [4.295, 1.884, 7.339], [7.65, 4.865, 13.328], [2.595, 9.152, 6.294], [4.532, 5.652, 7.654], [8.241, 4.316, 5.345], [0.747, 9.041, 8.212], [0.452, 3.321, 12.211], [3.129, 6.593, 11.411], [9.154, 0.083, 10.526], [7.93, 6.419, 13.782], [8.18, 1.117, 6.307], [0.695, 7.567, 5.935], [9.844, 1.242, 8.316], [0.072, 10.287, 6.113], [0.232, 5.026, 5.464], [2.886, 2.91, 10.783], [2.716, 5.594, 5.878], [6.854, 4.629, 6.16], [5.634, 1.477, 6.527], [7.288, 1.22, 8.718], [4.347, 10.022, 16.008], [9.772, 1.103, 6.665], [0.113, 10.465, 11.318], [5.046, 8.304, 7.106], [3.22, 8.6, 8.836], [6.091, 4.932, 12.809], [7.622, 6.425, 9.905], [6.85, 6.189, 6.67], [1.718, 8.421, 9.47], [0.929, 5.877, 7.893], [10.278, 2.436, 5.867], [1.836, 2.393, 11.929], [7.044, 1.832, 7.222], [6.614, 3.365, 19.535], [3.014, 3.08, 22.642], [5.428, 1.481, 19.419], [1.765, 6.572, 24.228], [5.868, 4.826, 24.652], [1.74, 8.429, 20.18], [2.928, 9.997, 20.55], [0.618, 4.822, 24.655], [1.766, 3.074, 24.228], [4.163, 1.426, 21.035], [8.263, 3.073, 22.643], [2.075, 4.561, 16.211], [9.324, 2.818, 18.831], [9.677, 8.322, 23.124], [7.015, 3.074, 24.229], [4.154, 6.613, 18.911], [2.717, 3.079, 20.362], [0.621, 8.322, 24.649], [4.428, 8.326, 23.124], [5.542, 10.076, 22.839], [1.632, 4.775, 20.238], [5.296, 4.841, 18.944], [1.562, 2.901, 18.443], [0.62, 1.324, 24.651], [8.262, 6.577, 22.642], [9.587, 1.349, 21.005], [9.548, 8.314, 21.107], [5.466, 8.174, 19.349], [3.061, 4.827, 24.6], [8.397, 6.73, 20.456], [0.291, 6.57, 22.839], [4.126, 3.048, 18.911], [4.199, 8.211, 21.015], [7.187, 10.388, 15.708], [8.585, 10.034, 20.552], [9.415, 7.026, 18.818], [0.293, 3.074, 22.838], [3.012, 10.073, 22.641], [9.897, 9.994, 18.976], [9.678, 4.822, 23.125], [9.057, 4.828, 20.93], [4.132, 4.815, 20.895], [0.187, 1.409, 18.66], [1.765, 1.085, 20.113], [8.312, 1.328, 24.6], [1.764, 10.072, 24.226], [0.482, 8.284, 18.259], [7.172, 1.01, 20.256], [1.567, 6.568, 18.428], [9.678, 1.325, 23.125], [5.87, 1.324, 24.654], [7.014, 6.575, 24.227], [8.315, 2.957, 20.522], [3.062, 8.324, 24.599], [2.69, 6.527, 20.333], [3.062, 1.326, 24.594], [6.687, 6.293, 19.431], [8.309, 4.825, 24.597], [4.428, 4.825, 23.125], [5.787, 4.848, 17.06], [8.313, 8.325, 24.6], [8.262, 10.076, 22.643], [0.945, 4.754, 17.817], [5.542, 3.075, 22.84], [3.013, 6.575, 22.642], [5.871, 8.327, 24.651], [10.105, 8.349, 16.452], [0.289, 10.073, 22.839], [7.146, 8.611, 20.32], [4.43, 1.324, 23.123], [7.016, 10.074, 24.23], [5.541, 6.576, 22.837], [5.872, 9.444, 11.458], [10.407, 1.229, 16.709], [3.751, 8.033, 11.869], [1.793, 8.506, 13.228], [7.973, 6.688, 16.706], [9.825, 4.864, 16.768], [2.207, 9.282, 17.542], [6.1, 8.757, 17.504], [4.152, 5.581, 15.1], [9.507, 10.067, 15.099], [0.007, 10.222, 12.891], [7.804, 2.8, 16.703], [3.03, 7.766, 15.336], [2.546, 1.902, 15.874], [6.906, 5.047, 10.333], [0.343, 5.049, 14.266], [4.531, 10.069, 19.299]]}, "structure_after_r2SCAN": {"cell_angstrom": [10.5, 10.5, 30.0], "elements": "Si O Si O Si O Si Si O O O Si O Si O O O Si O O O O Si O Si O O O O Si O O O O O O Si Si Si Si Si O O O O O Si O O O O O O O O O Si O O O Si Si O O O Si O Si O O Si Si O O Hf Hf O O Hf O Hf O O O O Hf Hf O Hf O Hf O O Hf O O O O O Hf O Hf O O O O Hf O O O O Hf O O Hf O O Hf Hf O O Hf O Hf Hf O Hf O O O Hf O O O Hf O O O O O O Hf Hf O Ba O O La Ba O O O Ba La O Ba O Ba O Ba O", "tags": "01010000111111011111110110011001001011101000011110000010000101001101001012122112212112211222111221112121111122121111221112221212122122122212122211111111111111111", "positions_angstrom": [[3.743, 9.258, 7.443], [5.361, 3.026, 11.146], [0.996, 9.025, 6.601], [1.634, 9.784, 14.963], [5.669, 6.847, 7.609], [3.729, 0.395, 7.656], [1.188, 6.043, 6.282], [9.689, 3.949, 6.05], [7.864, 7.18, 11.202], [1.002, 9.151, 10.695], [7.765, 3.686, 14.309], [8.745, 1.248, 9.485], [1.954, 6.914, 10.148], [9.771, 3.658, 11.17], [6.398, 7.084, 9.034], [7.855, 8.83, 13.192], [5.51, 0.769, 17.255], [5.571, 4.601, 11.108], [0.099, 4.52, 10.088], [0.973, 1.15, 10.976], [4.281, 5.498, 10.737], [8.744, 4.562, 12.032], [3.985, 4.706, 6.403], [10.098, 7.305, 12.873], [5.641, 9.855, 16.418], [5.349, 4.508, 5.478], [6.988, 3.467, 7.311], [8.877, 2.536, 10.445], [4.434, 0.617, 10.583], [10.188, 5.199, 8.716], [9.614, 4.097, 7.678], [2.434, 2.027, 13.289], [8.946, 6.193, 9.001], [3.477, 3.138, 6.642], [2.345, 5.884, 12.612], [4.702, 2.614, 8.723], [2.6, 8.92, 15.966], [8.512, 7.471, 12.723], [4.284, 2.15, 10.28], [4.295, 1.884, 7.339], [7.586, 4.751, 13.188], [2.595, 9.152, 6.294], [4.532, 5.652, 7.654], [8.241, 4.316, 5.345], [0.747, 9.041, 8.212], [0.445, 3.234, 12.192], [3.095, 6.477, 11.307], [9.096, -0.028, 10.444], [7.943, 6.258, 13.741], [8.18, 1.117, 6.307], [0.695, 7.567, 5.935], [9.844, 1.242, 8.316], [0.072, 10.287, 6.113], [0.232, 5.026, 5.464], [2.829, 2.804, 10.714], [2.716, 5.594, 5.878], [6.854, 4.629, 6.16], [5.634, 1.477, 6.527], [7.288, 1.22, 8.718], [4.09, 9.693, 15.827], [9.772, 1.103, 6.665], [0.041, 10.379, 11.257], [5.046, 8.304, 7.106], [3.22, 8.6, 8.836], [6.059, 4.966, 12.633], [7.583, 6.32, 9.857], [6.85, 6.189, 6.67], [1.713, 8.386, 9.441], [0.929, 5.877, 7.893], [10.278, 2.436, 5.867], [1.796, 2.268, 11.867], [7.044, 1.832, 7.222], [6.28, 3.034, 19.277], [2.657, 2.728, 22.364], [5.118, 1.164, 19.167], [1.408, 6.22, 23.95], [5.512, 4.474, 24.374], [1.408, 8.081, 19.99], [2.615, 9.649, 20.257], [0.262, 4.47, 24.377], [1.409, 2.722, 23.95], [3.834, 1.092, 20.758], [7.906, 2.721, 22.365], [1.861, 4.277, 16.102], [8.999, 2.513, 18.583], [9.32, 7.97, 22.846], [6.658, 2.722, 23.951], [3.858, 6.276, 18.625], [2.407, 2.744, 20.098], [0.264, 7.97, 24.371], [4.071, 7.974, 22.846], [5.186, 9.724, 22.561], [1.321, 4.452, 19.961], [4.98, 4.503, 18.653], [1.245, 2.558, 18.252], [0.264, 0.972, 24.373], [7.906, 6.225, 22.364], [9.262, 1.001, 20.718], [9.214, 7.971, 20.834], [5.159, 7.834, 19.08], [2.705, 4.475, 24.323], [8.067, 6.376, 20.196], [-0.066, 6.218, 22.561], [3.804, 2.707, 18.615], [3.879, 7.854, 20.733], [6.933, 10.142, 15.509], [8.241, 9.679, 20.285], [9.129, 6.669, 18.591], [-0.064, 2.722, 22.56], [2.655, 9.721, 22.363], [9.547, 9.661, 18.71], [9.321, 4.47, 22.847], [8.723, 4.478, 20.671], [3.808, 4.463, 20.616], [-0.147, 1.087, 18.492], [1.446, 0.734, 19.888], [7.956, 0.976, 24.322], [1.407, 9.72, 23.948], [0.17, 7.954, 18.067], [6.852, 0.678, 20.001], [1.29, 6.274, 18.196], [9.321, 0.973, 22.847], [5.513, 0.972, 24.376], [6.657, 6.223, 23.949], [7.974, 2.615, 20.255], [2.706, 7.972, 24.321], [2.388, 6.207, 20.067], [2.705, 0.974, 24.316], [6.386, 5.946, 19.126], [7.952, 4.473, 24.319], [4.071, 4.473, 22.847], [5.507, 4.486, 16.78], [7.956, 7.973, 24.323], [7.905, 9.724, 22.365], [0.663, 4.44, 17.657], [5.185, 2.723, 22.562], [2.656, 6.223, 22.364], [5.514, 7.975, 24.373], [9.872, 7.988, 16.245], [-0.068, 9.721, 22.561], [6.82, 8.244, 20.073], [4.073, 0.972, 22.845], [6.659, 9.722, 23.952], [5.185, 6.224, 22.559], [5.833, 9.314, 11.387], [10.131, 0.946, 16.536], [3.726, 7.897, 11.806], [1.698, 8.366, 13.103], [7.685, 6.369, 16.524], [9.579, 4.567, 16.565], [1.938, 9.026, 17.449], [5.87, 8.46, 17.27], [3.911, 5.32, 14.874], [9.32, 9.826, 14.986], [-0.106, 10.12, 12.811], [7.528, 2.485, 16.439], [2.709, 7.483, 15.235], [2.386, 1.656, 15.818], [6.853, 4.913, 10.153], [0.189, 5.016, 14.216], [4.257, 9.731, 19.053]]}, "run_times": ["melt and quench of 2 cells with the learned potential PET-MAD, 64 runs (161 atoms): 2,527 to 5,559 s each on 4 vCPUs (AMD EPYC, Intel Xeon).", "r²SCAN relaxation, 128 runs (161 atoms): 138 to 1,475 s each on 16 vCPUs (AMD EPYC, Intel Xeon).", "HSE06 single point, 4 runs (161 atoms): 414 to 770 s each on 16 vCPUs (AMD EPYC, Intel Xeon)."]}